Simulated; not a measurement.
{"formula": "AgCrHfS4", "space_group": "Cm", "property": "magnetocrystalline anisotropy and orbital moments", "method": {"name": "r²SCAN with spin–orbit coupling, in the projected form, by second variation", "program": "dft", "known_error": "On insulators with first-row d³ or high-spin d⁵ ions in our tests, it missed the measured anisotropy by up to 0.35 meV per magnetic atom. On eight of those in the DFT code, second variation missed by up to 0.13 meV, which was half of that crystal's measured value, and gave the wrong sign for one with a tiny anisotropy. r²SCAN has no unique form for spins that can tilt. On 60 random magnets with small cells, in the DFT code but with older PAW data and coarser k-meshes, the spin–orbit part in its multicollinear form, which we trust less, differed from the projected form's by a median of 21%, and had the other sign for 6. In the projected form, second variation came within 10% of self-consistent runs for 56 of the 58 of those that had both."}, "notes": ["With so heavy an element, second variation can be a third off a self-consistent result.", "The anisotropy is for 0 K, and includes the dipolar energy. We haven't tested the orbital moments against measurements.", "An element's sites are numbered as they come in the structure.", "The remaining notes are on the crystal's structure and ground state.", "r²SCAN can choose the wrong magnetic order, or give one to a crystal that really has none."], "caution": "Some of these results are doubtful; see the notes after them.", "values": {"anisotropy_constant_MJ_per_m3": 0.016, "anisotropy_energy_meV_per_magnetic_atom": 0.014, "easy_axis": "b", "hard_axis": "[0.15 0 1]", "direction_is_clear_of_the_known_error": false, "orbital_moments_μB": {"spins along b": {"Cr": -0.019}, "spins along [1 0 0.28]": {"Cr": -0.019}}}, "structure": {"cell": {"a": 14.418, "b": 3.602, "c": 6.129, "beta": 116.98}, "sites": [["Ag", "2a", 0, 0, 0], ["Cr", "2a", 0.2532, 0, 0.2894], ["Hf", "2a", 0.7467, 0, 0.767], ["S", "2a", 0.135, 0, 0.4822], ["S", "2a", 0.358, 0, 0.0694], ["S", "2a", 0.6464, 0, 0.0186], ["S", "2a", 0.8591, 0, 0.5501]], "relaxed_in": "r²SCAN", "starting_structure": "a calculated one from the Materials Project"}, "ground_state": {"method": "r²SCAN", "program": "dft", "energy_above_hull_meV_per_atom": 27, "magnetic_order": "antiferromagnetic"}, "notes_on_the_results": {"notes": ["In the calculated order, spins are parallel out to 3.60 Å, and opposed in all of the Cr–Cr pairs at 6.13 Å and in all at 7.11 Å. The real crystal's pattern can be another.", "Spin–orbit coupling is added to the collinear state by second variation. In r²SCAN the spin moments within atomic spheres are Cr ±2.75, S3 ±0.04 μB. Without spin–orbit coupling, and on a rough k-mesh, the gap is about 1.2 eV.", "The easiest direction comes out as b. Spins along [1 0 0.28] cost 0.0141 meV per magnetic atom more, and along [0.15 0 1], the hardest, 0.0354. The barrier between the first two is K = 0.0159 MJ/m³. K is less than semilocal functionals usually miss by in an insulator, so which direction is easier isn't settled.", "In meV per magnetic atom, the energy along [1 0 0.28] less that along b is made of −0.0141 from spin–orbit coupling in second variation and +0.0282 from the dipolar fields between the atoms (without a sample's shape). Half the change in each element's spin–orbit energy is Ag +0.0053, Cr −0.0207, Hf +0.0047, S −0.0038. That splits what two elements cause together equally between them, and would add up to the first part if second order were exact.", "Orbital moments are means over a site's atoms, projected on orthogonalised (Löwdin) atomic orbitals, in second variation, and positive where parallel to the atom's spin.", "The dipolar part is summed over the spin density of the run without spin–orbit coupling. It leaves out each atom's field on itself, taking an atom to be all the points that lie nearest to it. With touching spheres as the atoms, it would be +0.0273 meV per magnetic atom, in place of +0.0282.", "In its projected form, r²SCAN sees the spin density only along the direction that is being tested, so a tilt of the spins away from that direction has no exchange field.", "The finest k-mesh has 320 points, with a smearing of 0.05 eV. The directions are compared by their free energies at that smearing. The PAW data and the cutoff, of 528 eV, are the defaults of the DFT code.", "The remaining notes are on the crystal's structure and ground state.", "Another structure of this formula, one from the Materials Project in space group Imma, lies 23 meV per atom below the crystal.", "Without a U, the gap in r²SCAN of a compound with moments on an open d shell can be several times too narrow."]}, "run_times": {"this_property": ["r²SCAN single point (14 atoms, 40 k-points, spin-polarised): 34 s on 4 vCPUs (Intel Xeon).", "NumPy and SciPy, dipolar sum over the spin density: 11 s on 4 vCPUs (Intel Xeon).", "r²SCAN single point with force-theorem magnetic anisotropy, continued from the converged state, 2 runs (14 atoms, 40 k-points, spin-polarised): 2.3 min and 9.2 min (320-point k-mesh for the non-self-consistent bands) on 4 vCPUs (Intel Xeon).", "Together these used 49 vCPU-minutes."]}}